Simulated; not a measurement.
{"formula": "UNpMnFe", "space_group": "F-43m", "property": "Mössbauer parameters", "of": {"nucleus": "237Np"}, "method": {"name": "r²SCAN", "program": "dft", "known_error": "In our tests its isomer shifts missed 6 measured ones by 6 mm/s on average, of a range of 92."}, "notes": ["The parameters are for atoms at rest. They are calculated with harder PAW data than usual. Velocities are for the γ ray of 59.54 keV.", "The isomer shift is against NpAl₂, from the density at the nucleus by a straight line that is fitted to the measured shifts of 6 sites. So few sites, of which only one is in a metal, make the known error itself unsure. The one of Np(VI) was missed by 16 mm/s when it was left out of the fit.", "The remaining notes are on the crystal's structure and ground state.", "A partly filled 5f shell has several states in r²SCAN, and a calculation can end in one that is up to 0.1 eV per atom above the lowest, with another gap and another ranking of the magnetic orders. In our tests, r²SCAN's volumes for metals with moments on uranium, plutonium or americium ran from 6% too small to 15% too large.", "The ground state's moments on uranium and neptunium are the spins alone, without the orbital moments that spin–orbit coupling brings. The real moments on uranium and neptunium, and their order, may be quite different, and in many such metals they vanish.", "DFT can miss strong correlation in the 5f bands of uranium and neptunium, so the real states at the Fermi level may be quite different.", "r²SCAN can give a metal moments that are too large, or that the real one lacks, and can choose the wrong order."], "structure": {"cell": {"a": 6.39}, "sites": [["U", "4a", 0, 0, 0], ["Np", "4c", 0.25, 0.25, 0.25], ["Mn", "4d", 0.75, 0.75, 0.75], ["Fe", "4b", 0.5, 0.5, 0.5]], "relaxed_in": "r²SCAN", "starting_structure": "a calculated one from the Alexandria database"}, "values": {"sites": {"Np": {"isomer_shift_mm_per_s": -24, "quadrupole_coupling_mm_per_s": 0}}}, "ground_state": {"method": "r²SCAN", "program": "dft", "energy_above_hull_meV_per_atom": 0, "magnetic_order": "ferrimagnetic"}, "notes_on_the_results": {"notes": ["No hyperfine field is given, since at Np it usually comes mostly from the 5f electrons' orbital moment, which needs spin–orbit coupling."]}, "run_times": {"this_property": ["r²SCAN single point with electric field gradients (4 atoms, 25×25×25 k-mesh, spin-polarised, 800 eV cutoff): 5.7 min on 16 vCPUs (Intel Xeon).", "r²SCAN single point with electric field gradients (4 atoms, 18×18×18 k-mesh, spin-polarised, 800 eV cutoff): 9.7 min on 4 vCPUs (Intel Xeon).", "Together these used 2.2 vCPU-hours."]}}